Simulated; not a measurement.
{"formula": "SrAl4", "space_group": "I4/mmm", "property": "surface energy and work function", "of": {"face": "(1 0 1)", "termination": "half a plane of Sr, with Al at 1.04 Å beneath it as cut"}, "method": {"name": "r²SCAN on a slab", "program": "dft", "known_error": "In our r²SCAN tests, work functions were 0.2 eV too low on average and up to 0.7 (37 faces of 16 crystals), and five elements' mean surface energies within 21% of measurement; compounds' are untested."}, "notes": ["The surface stress is rough: in our test on one face of a metal, it went from 0.8 to 1.9 N/m with the mesh and the thickness.", "The cut leaves half of one plane on each side, and a face that ends in a whole plane can have very different values. The measurements needn't be of this ending.", "The cut breaks 29.8 Sr–Al (3.41 to 3.58 Å) and 14.9 Al–Al (2.68 to 3.15 Å) bonds per nm², for the two new faces together.", "The slab is bare and stoichiometric. A learned potential (PET-OMat) chose its cut and starting positions, from which r²SCAN relaxed it. A reconstruction may have been missed, and no other thickness was tried."], "structure": {"cell": {"a": 4.455, "c": 11.208}, "sites": [["Sr", "2a", 0, 0, 0], ["Al", "4d", 0, 0.5, 0.25], ["Al", "4e", 0, 0, 0.3833]], "relaxed_in": "r²SCAN", "starting_structure": "a calculated one from the Materials Project", "slab": {"atoms": 40, "thickness_A": 16.6, "surface_cell": {"a": 4.46, "b": 12.06, "gamma": 90.0}}}, "values": {"surface_energy_J_per_m2": 0.9, "work_function_eV": 2.96, "tensile_surface_stress_averaged_over_directions_N_per_m": 0.6, "outer_atoms_move_out_from_slab_middle_A": {"Sr": -0.28}}, "measured": ["The measured work function is 3.05 eV, on the (001) face, at room temperature, by ultraviolet photoemission, on a film (Schlipf et al., Physical Review B, 2013).", "A measured value depends on the face, and on how clean and flat the surface was."], "ground_state": {"method": "r²SCAN", "program": "dft", "energy_above_hull_meV_per_atom": 0, "magnetic_order": "none"}, "notes_on_the_results": {"notes": ["Another cut of this face gives 0.97 J/m², as the mean of its two sides."]}, "run_times": {"this_property": ["The learned potential PET-OMat, first guess at the structure, which DFT may not use (5 atoms): 7 s on 4 vCPUs (AMD EPYC).", "The learned potential PET-OMat, screening and relaxations of candidate slabs, 3 runs (at most 112 atoms): from 31 s (1 face) to 2.0 min (12 faces) on 16 vCPUs, summing to 3.1 min.", "r²SCAN relaxation in a fixed cell, 5 runs (cell with vacuum): from 12 s (15 atoms, 81 k-points, 4 steps) to 45 s (40 atoms, 27 k-points, 5 steps) on 16 vCPUs, summing to 2.6 min.", "r²SCAN single point, 7 runs: from 10 s (15 atoms, 169 k-points, cell with vacuum) to 51 s (20 atoms, 169 k-points, cell with vacuum) on 16 vCPUs, summing to 3.5 min.", "r²SCAN single point, 3 runs (5 atoms): from 29 s (2,028 k-points) to 43 s (1,944 k-points) on 4 vCPUs (AMD EPYC), summing to 1.8 min.", "Together these used 2.6 vCPU-hours.", "These runs were for 5 cuts of its faces together."]}}